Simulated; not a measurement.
{"formula": "Ti3Fe2In", "space_group": "P4/mmm", "property": "relaxed structure and formation energy", "method": {"name": "r²SCAN", "program": "dft", "known_error": "On magnetic metals in our tests, it missed measured formation enthalpies by 0.08 eV per atom and volumes by 2% on average. Its competing phases and elements may have used any of our builds. Put on one zero, their energies agreed within 0.13 meV per atom in nine of ten, but about one magnetic run in fifty ended in another state."}, "notes": ["The hull is built from a list of measured and predicted phases of these elements, in the same method. Most of those were relaxed by a learned potential and then loosely by DFT, which in a few left the potential's cell as it was.", "In our tests the cohesive energies of 22 transition metals missed by 0.4 eV per atom on average, and a compound carries its elements' errors in proportion.", "The states at the Fermi level are averaged over about 0.1 eV.", "A label such as Ti1 counts that element's sites, in the structure's order.", "Our list of phases has no other structure of this formula, so none was compared.", "r²SCAN puts the magnetic metals Cr, Fe and Co too low in energy beside many of their compounds, so one that has been made can seem unstable, most of all where that element is among its competing phases. In our tests, the formation energies of CoSb, Co₂P, Zr₂Co, HfCo₂, FeGe, FeSi and Cr₃Si lay about 0.1 to 0.2 eV per atom above measured ones, but those of Pt's alloys with Cr or Fe (CrPt₃, FePt, FePt₃ and Fe₃Pt) lay about as far below.", "r²SCAN can give a metal moments that are too large, or that the real one lacks, and can choose the wrong order."], "caution": "Some of these results are doubtful; see the notes after them.", "structure": {"cell": {"a": 3.077, "c": 9.799}, "sites": [["Ti", "1a", 0, 0, 0], ["Ti", "2g", 0, 0, 0.2939], ["Fe", "2h", 0.5, 0.5, 0.1566], ["In", "1d", 0.5, 0.5, 0.5]], "relaxed_in": "r²SCAN", "before_relaxation": {"source": "a guess, made by putting other elements into a known structure and scaling its cell", "space_group": "P4/mmm", "cell": {"a": 3.044, "c": 9.661}, "sites": [["Ti", "1a", 0, 0, 0], ["Ti", "2g", 0, 0, 0.2903], ["Fe", "2h", 0.5, 0.5, 0.1576], ["In", "1d", 0.5, 0.5, 0.5]]}}, "values": {"formation_energy_eV_per_atom": -0.214, "energy_above_hull_meV_per_atom": 26, "cohesive_energy_eV_per_atom": 4.51, "band_gap_eV": 0.0, "states_at_fermi_level_per_eV_per_atom": 0.55, "unenhanced_sommerfeld_coefficient_mJ_per_K2_per_mol_of_atoms": 1.3, "density_g_per_cm3": 6.62, "volume_Å3_per_atom": 15.47, "magnetic_order": "ferrimagnetic", "kind_of_order_is_decided_in_this_method": false, "net_moment_μB_per_formula_unit": 0.9, "dimensions_of_bonding": 3, "is_polar": false, "nearest_neighbours_Å": {"Ti–Fe": 2.56, "Ti–In": 2.97}, "neighbours": {"Ti1": "8 Fe at 2.66 Å and 6 Ti (2 at 2.88 and 4 at 3.08 Å)", "Ti2": "4 Fe at 2.56 Å, 5 Ti (1 at 2.88 and 4 at 3.08 Å) and 4 In at 2.97 Å", "Fe": "8 Ti (4 at 2.56 and 4 at 2.66 Å) and 5 Fe (1 at 3.07 and 4 at 3.08 Å)", "In": "8 Ti at 2.97 Å and 4 In at 3.08 Å"}, "shortest_distances_of_other_pairs_Å": {"Fe–In": 3.36}, "lowest_mixture_of_other_formulas": [{"formula": "TiFe", "space_group": "Pm-3m", "share_of_atoms": 0.667, "formation_energy_eV_per_atom": -0.228, "structure_is_from": "the Materials Project"}, {"formula": "TiIn", "space_group": "P4/mmm", "share_of_atoms": 0.333, "formation_energy_eV_per_atom": -0.263, "structure_is_from": "the Materials Project"}], "energy_above_that_mixture_meV_per_atom": 26}, "notes_on_the_results": {"notes": ["DFT reaches this structure both by itself and after a learned potential has taken the relaxation's first steps. No distortion of lower symmetry was looked for, except any that an order of spins or orbitals brings, so the crystal may be unstable against one.", "The formation energy is relative to ω-Ti (lower in r²SCAN than its usual form), ferromagnetic bcc Fe and tetragonal In.", "The magnetic order is undecided, since the lowest states are too close to rank with confidence."]}, "run_times": {"relaxation_and_ground_state": ["The learned potential PET-OMat, first guess at the structure, which DFT may not use (6 atoms): 8 s on 4 vCPUs (AMD EPYC).", "r²SCAN single point, 4 runs (6 atoms, spin-polarised): from 14 s to 81 s (both of those: 128 k-points) on 4 vCPUs (AMD EPYC), summing to 2.6 min.", "r²SCAN relaxation, 5 runs: from 7 s (12 atoms, 256 k-points, 3 steps) to 37 s (12 atoms, 512 k-points, spin-polarised, 10 steps) on 16 vCPUs (AMD EPYC), summing to 90 s.", "r²SCAN relaxation, 3 runs (6 atoms): from 11 s (486 k-points, 4 steps) to 22 s (392 k-points, 8 steps) on 4 vCPUs (AMD EPYC), summing to 50 s.", "r²SCAN single point, 17 runs: from 8 s (6 atoms, 486 k-points, light settings) to 28 s (12 atoms, 200 k-points, spin-polarised, light settings) on 4 vCPUs (AMD EPYC), summing to 5.0 min.", "r²SCAN single point, 8 runs (12 atoms, spin-polarised): from 10 s to 14 s (both of those: 256 k-points, light settings) on 16 vCPUs (AMD EPYC), summing to 88 s.", "r²SCAN relaxation, 2 runs (12 atoms, 196 k-points, spin-polarised, 12 steps): 94 s to 1.8 min each on 16 vCPUs (AMD EPYC).", "r²SCAN single point with band energies (6 atoms, 1,024 k-points, bands at 234 k-points, spin-polarised): 14 s on 16 vCPUs (AMD EPYC).", "Together these used 2.3 vCPU-hours."]}}